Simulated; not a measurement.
{"formula": "La3Cu2Al7", "space_group": "R-3m", "property": "Bader charges", "method": {"name": "r²SCAN, with Bader's analysis of the density", "program": "our DFT code", "known_error": "In our tests on over 100 crystals, our DFT code's and VASP's mean charges of an element differed by 0.01 e in the median, and by about 0.3 e at most, in perchlorates, where our DFT code's match a calculation with all the electrons."}, "notes": ["Sites are numbered by element in the order of the structure's list, and are given only where an element's atoms differ by 0.05 e or more.", "A Bader charge is not an oxidation state: in a salt it's usually smaller, and in an alloy it also counts how the atoms share the space.", "Our own script averages the atoms' charges, and gives any maximum of the density on a bond between two like atoms of a non-metal or metalloid to those atoms.", "Electrons between the atoms, as in an electride, count as an atom's unless the density has a maximum there."], "structure": {"cell": {"a": 5.638, "c": 26.174}, "sites": [["La", "3a", 0, 0, 0], ["La", "6c", 0, 0, 0.1428], ["Cu", "6c", 0, 0, 0.3357], ["Al", "3b", 0, 0, 0.5], ["Al", "18h", 0.1639, 0.8361, 0.2572]], "relaxed_in": "r²SCAN", "starting_structure": "a calculated one from the Open Quantum Materials Database"}, "values": {"mean_charges_e": {"La": 1.18, "Cu": -1.58, "Al": -0.05}, "charges_of_unlike_sites_e": {"La1": 1.38, "La2": 1.08, "Al1": -0.47, "Al2": 0.02}, "mean_basin_volumes_Å3": {"La": 23.0, "Cu": 21.3, "Al": 18.3}}, "ground_state": {"method": "r²SCAN", "program": "our DFT code", "energy_above_hull_meV_per_atom": 0, "magnetic_order": "none"}, "run_times": {"this_property": ["Our DFT code, r²SCAN single point with Bader charges (12 atoms, 392 k-points): 42 s on 4 vCPUs (AMD EPYC)."]}}